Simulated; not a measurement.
{"formula": "CdZnSn2As4", "space_group": "I-4", "property": "infrared spectrum", "method": {"name": "r²SCAN+rVV10, from the harmonic vibrations at Γ and the Born charges, with the response to a field in r²SCAN", "program": "dft", "known_error": "In our tests of r²SCAN on 200 measured infrared and Raman lines of 41 crystals, half of the frequencies were within 1.6% and nine in ten within 7%, soft ones worst, but no intensity was compared with a measurement."}, "notes": ["By symmetry, the optical modes are 3A, seen in Raman spectra alone; and 6B + 6E, seen in both Raman and infrared spectra.", "The lines are at their harmonic, transverse frequencies. Stability away from Γ wasn't calculated. Intensities are areas, averaged over directions and for a mole of the formula as it's written. A relative one has the largest as 100, and is null where symmetry forbids the line. Brackets give the direction of the field that is absorbed. Only the main shares of the kinetic energy are given. A line with no motion named may still stretch bonds.", "The remaining notes are on the crystal's structure and ground state.", "The ground state's two gaps alone don't show whether spin–orbit coupling has inverted the bands."], "caution": "Some of these results are doubtful; see the notes after them.", "values": {"infrared_active_lines": 12, "strongest_line_cm-1": null}, "structure": {"cell": {"a": 5.968, "c": 11.878}, "sites": [["Cd", "2a", 0, 0, 0], ["Zn", "2c", 0, 0.5, 0.25], ["Sn", "2b", 0, 0, 0.5], ["Sn", "2d", 0, 0.5, 0.75], ["As", "8g", 0.2377, 0.2601, 0.3698]], "relaxed_in": "r²SCAN+rVV10", "starting_structure": "a calculated one from the Open Quantum Materials Database"}, "ground_state": {"method": "r²SCAN+rVV10", "program": "dft", "energy_above_hull_meV_per_atom": 6, "magnetic_order": "none"}, "notes_on_the_results": {"notes": ["In r²SCAN+rVV10 the least direct gap is only 0.15 eV, which is too small for us to rely on the response to a field. The response to a field didn't converge with the k-points. The DFT code puts the error of ε∞ at 5.3. So the spectrum's numbers are only as calculated, and none but the number of lines counts as a value.", "The Born charges, as means over directions and each element's atoms, are 2.12 for Cd, 2.01 for Zn, 2.42 for Sn and −2.24 for As.", "The highest longitudinal wave lies at 243 cm⁻¹.", "Spin–orbit coupling more than halves the gap in r²SCAN+rVV10, so these values, which leave it out, may be far off.", "The remaining notes are on the crystal's structure and ground state.", "In r²SCAN+rVV10, a gap as narrow as this crystal's is often half the real one, or less."]}, "run_times": {"this_property": ["r²SCAN+rVV10 finite-difference Γ-point phonons with their ground state (8 atoms, 200 k-points): 3.6 min on 16 vCPUs (AMD EPYC).", "r²SCAN DFPT permittivity and Born charges with their ground state, 2 runs (8 atoms): 80 min (200 k-points, 6,336-point non-uniform k-mesh for the field's response in a reduced basis) and 4.6 h (800 k-points) on 32 vCPUs (Intel Xeon).", "Together these used 192 vCPU-hours."]}}